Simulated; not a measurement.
{"material": "amorphous Al₅₀Ba₂₄Si₁₈La₈ oxynitride with 22% N", "nominal_atomic_percent": {"Al": 21.51, "Ba": 10.33, "La": 3.44, "N": 12.53, "O": 44.44, "Si": 7.74}, "how_its_cells_were_made": "The learned potential PET-MAD-S 1.6 cooled 6 melts of about 99 atoms (starting temperature 3800 to 4200 K) at 84 to 91 K/ps, with its pressure corrected to DFT's, to 45% of their starting temperature, and then to 300 K in a few ps. VASP, in r²SCAN+rVV10 without spin, then relaxed each glass's atoms and volume at 0 K. Springs kept the hot anions from pairing. So fast a quench leaves more disorder than a real glass has, and the composition may really crystallise or unmix.", "cell": "Number 5 of 6. One cell's values scatter about the glass's.", "atoms_in_the_cell": {"Al": 22, "Ba": 10, "La": 4, "N": 12, "O": 45, "Si": 7}, "structure": {"method": "A learned potential's quench, last relaxed in r²SCAN+rVV10 by our DFT code.", "cubic_cell_side_angstrom": 11.446, "positions_angstrom": {"Al": [[0.62, 7.23, 8.44], [2.38, 3.22, 0.37], [5.27, 3.52, 0.27], [7.44, 8.42, 10.8], [8.96, 7.21, 1.6], [2.31, 6.2, 5.99], [8.29, 5.19, 10.56], [8.14, 1.82, 5.71], [7.35, 2.25, 9.96], [10.76, 1.18, 4.62], [8.86, 3.66, 4.12], [0.21, 3.84, 9.84], [4.75, 8.45, 0.59], [4.0, 5.87, 1.53], [9.74, 11.12, 6.86], [6.64, 7.77, 2.63], [9.43, 10.92, 10.63], [0.48, 10.3, 8.99], [0.47, 1.55, 7.53], [3.43, 7.7, 3.44], [9.41, 2.26, 8.76], [5.59, 1.19, 7.15]], "Ba": [[5.09, 10.02, 5.13], [8.5, 10.57, 3.1], [10.54, 4.76, 6.7], [6.25, 4.42, 7.51], [4.73, 0.43, 10.58], [0.28, 9.46, 1.16], [0.86, 9.3, 5.24], [8.95, 7.22, 4.92], [9.52, 2.25, 1.13], [5.35, 2.17, 3.36]], "La": [[2.61, 3.05, 5.84], [2.86, 5.4, 9.54], [4.12, 8.82, 8.81], [0.67, 5.05, 2.74]], "N": [[11.1, 2.81, 8.5], [5.41, 4.66, 1.71], [8.79, 9.24, 9.9], [9.13, 1.8, 4.15], [4.87, 7.69, 2.25], [7.69, 6.29, 2.61], [7.15, 6.63, 10.4], [10.19, 4.87, 3.97], [4.59, 11.16, 7.74], [8.33, 3.77, 9.33], [8.79, 1.09, 10.03], [0.23, 5.76, 9.53]], "O": [[8.03, 3.62, 5.79], [1.64, 4.98, 4.91], [4.99, 6.66, 8.72], [6.41, 2.2, 11.43], [0.31, 2.02, 5.84], [2.24, 7.65, 9.03], [3.03, 5.1, 7.18], [7.49, 3.6, 2.99], [4.78, 11.06, 2.7], [0.51, 6.78, 0.79], [5.74, 9.13, 10.72], [7.63, 8.45, 1.16], [10.0, 8.16, 2.68], [11.15, 8.75, 8.57], [3.53, 9.72, 0.66], [6.99, 8.69, 4.07], [3.25, 7.52, 5.2], [5.22, 4.59, 10.23], [6.18, 1.94, 8.63], [10.31, 10.98, 5.21], [9.45, 11.02, 0.95], [0.33, 0.8, 3.24], [11.26, 10.76, 10.47], [2.71, 6.33, 2.7], [2.57, 10.78, 6.01], [2.22, 10.41, 8.69], [1.84, 3.3, 10.16], [11.03, 4.29, 0.05], [2.84, 4.88, 0.58], [2.73, 2.08, 3.67], [9.27, 7.09, 7.85], [2.31, 0.17, 1.8], [9.08, 1.31, 7.15], [9.54, 6.41, 0.0], [2.71, 9.36, 3.17], [1.23, 2.62, 1.58], [4.78, 2.49, 6.22], [4.39, 6.86, 11.22], [11.29, 11.33, 7.71], [0.85, 6.97, 6.71], [6.72, 0.76, 5.79], [2.24, 1.39, 7.7], [7.91, 4.4, 0.63], [3.9, 2.4, 0.48], [9.03, 9.6, 7.19]], "Si": [[7.1, 4.84, 1.99], [3.41, 10.45, 2.14], [5.59, 6.21, 10.19], [9.38, 8.58, 8.45], [11.12, 5.94, 11.17], [2.93, 11.36, 7.47], [1.68, 1.44, 2.63]]}}, "density": {"method": "The volume that VASP's r²SCAN+rVV10 gave after the learned potential's quench.", "known_error": "It was 4% from the measured density (root mean square) in 45 oxide glasses and dense films.", "g_per_cm3": 3.99}, "thermal_conductivity": {"method": "Calculated by the harmonic theory of Allen and Feldman, in r²SCAN+rVV10 without spin, by our plane-wave PAW DFT code. That relaxed the cell's atoms again at its volume, to 0.003 eV/Å, and found its force constants by perturbation theory, at 500 eV and Γ. They were interpolated to 4×4×4 wavevectors, with the long-ranged forces of the Born charges. A mode's diffusivity sums its couplings to the others by the heat flux, and we gave that sum's delta function a Gaussian's standard deviation of 1.3 meV, which is four spacings of the lower half of the modes. The modes have Bose–Einstein statistics, and the structure is frozen at every temperature. Anharmonicity, the long free paths of sound waves, any electrons' heat and a film's interfaces are left out.", "known_error": "It usually reads low, and it failed its check on films. For about 55 bulk oxide glasses at room temperature, it gave a median 0.8 of the measured value, and 0.65 to 1.1 for eight in ten. About a quarter of those were measured as diffusivities, which we multiplied by our own heat capacities. For 19 oxide and nitride films the median was 0.8 too, but that range was 0.5 to 1.6, and it predicted the changes between one laboratory's films no better than assuming none. In–Zn and In–Ga–Zn oxides read 0.45 to 0.75, and no oxide of Hf or Zr could be checked. Other temperatures are nearly unchecked, and the cold values can be much lower still, as Si₃N₄'s was at 100 K.", "at_300_k_w_per_m_k": 0.66, "along_x_y_and_z_at_300_k_w_per_m_k": [0.735, 0.638, 0.606], "by_temperature_w_per_m_k": {"100 K": 0.319, "150 K": 0.449, "200 K": 0.543, "250 K": 0.611, "300 K": 0.66, "400 K": 0.724, "500 K": 0.761, "600 K": 0.783}}, "dielectric_response": {"method": "Perturbation theory in r²SCAN+rVV10 by our DFT code, on a shifted 2×2×2 mesh, with the ions' part from the harmonic modes at Γ. One soft mode can dominate that part in a cell.", "known_error": "These weren't themselves checked against measurements. In 356 oxide cells both constants were a median 2% above those of a method in VASP, whose static constant erred by about 25% against measured oxides. That one was 1.6 to 1.8 times too high for five of nine films with much La or Zr, and only 0.4 to 0.6 of the four highest measured constants, those of Nb₂O₅, SrTa₂O₆, LaLuO₃ and a bismuth borate.", "electronic_dielectric_constant": 3.23, "static_dielectric_constant": 11.1, "mean_born_charges_e": {"Al": 2.52, "Ba": 2.64, "La": 3.88, "N": -2.31, "O": -2.01, "Si": 2.97}}, "run_times": ["r²SCAN+rVV10 relaxation, perturbation theory with a field and Allen–Feldman sums in our DFT code (100 atoms): 655 s on 16 vCPUs (AMD EPYC)."]}